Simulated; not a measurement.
{"formula": "KCa(CO3)F", "space_group": "P-6m2", "property": "second-order optical susceptibility", "method": {"name": "r²SCAN perturbation theory to third order, for the electrons at low frequency with the ions held", "program": "The DFT code, with our own scripts for the figures over directions", "known_error": "In our tests on 17 crystals with gaps over 1.5 eV in r²SCAN, a main entry was typically 15% from the one measured with infrared light and at worst 3 times it, in NaNO₂, and small entries were far rougher."}, "notes": ["The response has local fields but no excitons, and keeps r²SCAN's own gap, which is about 5.0 eV on its k-mesh, though a mesh can miss the band edges.", "d is half of χ⁽²⁾, in Voigt's notation with x along a and z along c. Symmetry, and Kleinman's at low frequency, gives the entries that aren't listed, and all change sign in the inverted crystal.", "A powder's d is Kurtz and Perry's root mean square over orientations, which ignores phase matching. The largest d is a size, without its sign.", "Miller's ratio is the powder's d over the cube of the mean linear susceptibility.", "A direction in square brackets is a lattice vector's.", "The remaining notes are on the crystal's structure and ground state.", "The gap in r²SCAN is typically 20 to 30% too narrow, by our tests."], "values": {"powder_d_pm_per_V": 1.61, "largest_d_with_pump_and_harmonic_polarised_alike_pm_per_V": 2.33, "light_polarised_for_that_d": "along [1 −1 0]", "d_pm_per_V": {"d22": 2.33}, "refractive_indices_for_light_polarised": {"across c": 1.564, "along c": 1.448}, "miller_ratio_pm_per_V": 0.682}, "structure": {"cell": {"a": 5.079, "c": 4.457}, "sites": [["K", "1a", 0, 0, 0], ["Ca", "1d", "1/3", "2/3", 0.5], ["C", "1f", "2/3", "1/3", 0.5], ["O", "3k", 0.8127, 0.1873, 0.5], ["F", "1c", "1/3", "2/3", 0]], "relaxed_in": "r²SCAN", "starting_structure": "a measured one from the Crystallography Open Database"}, "ground_state": {"method": "r²SCAN", "program": "dft", "energy_above_hull_meV_per_atom": 0, "magnetic_order": "none"}, "run_times": {"this_property": ["r²SCAN DFPT Raman tensors and χ⁽²⁾ with their ground state (7 atoms, 36 k-points, 5×5×5 k-mesh for the density and further k-points of its own for the field's response): 15 s on 16 vCPUs (AMD EPYC)."]}}